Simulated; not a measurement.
{"formula": "Na3NbF7", "space_group": "Cm", "property": "effective masses", "method": {"name": "r²SCAN without spin–orbit coupling or phonons, as the bare bands' conductivity masses, averaged over each edge's carriers at 300 K", "program": "The DFT code and BoltzTraP2 26.3.1"}, "notes": ["A carrier's mass is the harmonic mean over directions.", "The distance to the next band is the least at one k-point, among the states within 0.1 eV of the edge.", "A density-of-states mass is that of one band with both spins which would hold as many carriers.", "The moments are held in their order, which a real crystal may have lost at 300 K. Another order, even of nearly the same energy, can halve or double a heavy mass.", "Values are capped at 50 mₑ. A heavier mass is only rough, and the interpolation's noise can make it far too light.", "Coordinates of k are in the reciprocal axes of the conventional cell.", "The remaining notes are on the crystal's structure and ground state.", "r²SCAN can choose the wrong magnetic order, or give one to a crystal that really has none."], "caution": "Some of these results are doubtful; see the notes after them.", "values": {"electron_mass_mₑ": "over 50", "electron_masses_by_direction_mₑ": {"at 2° from c": 28, "along b": "over 50", "at 2° from the normal to the bc plane": "over 50"}, "electron_density_of_states_mass_mₑ": 13, "effective_density_of_conduction_states_at_300_K_per_cm3": 1.2e+21, "conduction_bottom_at": "Γ", "distance_to_the_next_conduction_band_of_its_spin_eV": 1.63, "distance_to_the_conduction_bottom_of_the_other_spin_eV": 0.55, "hole_mass_mₑ": 36, "hole_masses_by_direction_mₑ": {"along b": 25, "at 8° from a": 30, "at 8° from the normal to the ab plane": "over 50"}, "hole_density_of_states_mass_mₑ": 16, "effective_density_of_valence_states_at_300_K_per_cm3": 1.6e+21, "valence_top_at": "zone-boundary point k = (1, 0, −0.5)", "distance_to_the_next_valence_band_of_its_spin_eV": "over 3", "distance_to_the_valence_top_of_the_other_spin_eV": "over 3"}, "structure": {"cell": {"a": 7.455, "b": 7.845, "c": 6.102, "beta": 123.83}, "sites": [["Na", "2a", 0, 0, 0], ["Na", "4b", 0.0279, 0.2716, 0.5732], ["Nb", "2a", 0.4773, 0, 0.0371], ["F", "2a", 0.1526, 0, 0.7628], ["F", "2a", 0.3591, 0, 0.2778], ["F", "2a", 0.6572, 0, 0.8826], ["F", "4b", 0.1811, 0.3382, 0.3244], ["F", "4b", 0.3982, 0.2322, 0.8457]], "relaxed_in": "r²SCAN", "starting_structure": "a calculated one from the Alexandria database"}, "ground_state": {"method": "r²SCAN", "program": "dft", "energy_above_hull_meV_per_atom": 8, "magnetic_order": "ferromagnetic", "kind_of_order_is_decided_in_this_method": false}, "notes_on_the_results": {"notes": ["Electrons, whose edge lies at Γ: 28.3 mₑ at 2° from c, 63 along b and 120 at 2° from the normal to the bc plane, with a harmonic mean of 50. Their density-of-states mass, that of one band with both spins which would hold as many carriers as all their valleys do, is 13.5 mₑ. At the edge's own wavevector, the next band of its spin lies 1.75 eV higher. Among the states within 0.1 eV of the edge, that vertical distance falls to about 1.63 eV. The other spin's edge lies about 0.55 eV higher.", "Holes, whose edge lies at the zone-boundary point k = (1, 0, −0.5): 25.3 mₑ along b, 30.5 at 8° from a and 94 at 8° from the normal to the ab plane, with a harmonic mean of 36.2. Their density-of-states mass, that of one band with both spins which would hold as many carriers as all their valleys do, is 15.8 mₑ. At the edge's own wavevector, the next band of its spin lies 5.06 eV lower. Among the states within 0.1 eV of the edge, that vertical distance falls to about 4.77 eV. The other spin's edge lies about 4.81 eV lower.", "The gap of these bands, 0.66 eV, is well under HSE06's, 2.23, so their edges may be other states than the real ones, or have other shapes.", "The remaining notes are on the crystal's structure and ground state.", "The magnetic order is undecided, since the lowest states are too close to rank with confidence.", "The gap depends on the order: in r²SCAN and on the same k-points, another state, with opposed spins and no net moment, has a gap that is 0.05 eV wider.", "Without a U, the gap in r²SCAN of a compound with moments on an open d shell can be several times too narrow."], "on_the_method": {"known_error": "We have no test on magnets or on bands as narrow as its electrons' and holes', whose masses depend strongly on the functional, and whose real carriers often hop as small polarons."}}, "run_times": {"this_property": ["r²SCAN single point with band energies, 5 runs (11 atoms, 288 k-points, spin-polarised): from 19 s (bands at 40 k-points) to 40 s (bands at 320 k-points) on 16 vCPUs, summing to 2.0 min.", "BoltzTraP2, band interpolation and Boltzmann transport (11 atoms, 2 bands, 109 irreducible k-points): 3 s on 4 vCPUs (Intel Xeon).", "Together these used 33 vCPU-minutes."]}}